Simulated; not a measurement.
{"formula": "FrAuTl2", "space_group": "Cmcm", "property": "optical response and colour of a metal", "method": {"name": "r²SCAN", "program": "dft", "known_error": "In our tests on 21 metals, its reflectance near 633 nm missed the measured one by 4 percentage points in the median, but by 19 to 28 in copper, TiN and AuAl₂, and in an earlier test by 38 in VN."}, "notes": ["The spectrum is that of independent particles, without local fields or spin–orbit coupling. The free electrons' damping isn't calculated, but taken as 0.1 eV. The transitions between bands are smeared by 0.1 eV, and their lifetimes, which would smooth peaks and dips, are left out.", "A reflectance is a flat surface's at normal incidence, and the colour is that of its mirror reflection in daylight. They and ε are means over polarisations. The film is free-standing and has that mean ε, and the sunlight is AM1.5G. The sphere is far smaller than the wavelength, and a value for a range is a mean over photon energy. The dip is the lowest clear local minimum from 390 to 750 nm, and its place is only rough.", "r²SCAN puts the filled d bands of Au too high, so any transitions from them begin too low, in a true metal by some tenths of an eV.", "The lowest plasmon is taken as the first energy at which ε₁ rises through zero with an ε₂ under 2, or under 5 if that zero is sharp. The strongest peak of energy loss can lie far higher.", "The remaining notes are on the crystal's structure and ground state.", "Nearly all the compounds of Fr from which the hull is built are copies of like elements' compounds, so a missing competing phase is likelier than usual."], "structure": {"cell": {"a": 4.597, "b": 14.249, "c": 8.687}, "sites": [["Fr", "4c", 0, 0.0375, 0.25], ["Au", "4c", 0, 0.7638, 0.25], ["Tl", "8f", 0, 0.3284, 0.0571]], "relaxed_in": "r²SCAN", "starting_structure": "a guess, made by putting other elements into another crystal's structure, with its cell estimated from like compounds, by learned potentials and a fit to DFT's volumes"}, "values": {"unscreened_plasma_energy_of_free_electrons_eV": 3.61, "least_unscreened_plasma_energy_over_polarisations_eV": 2.08, "polarisation_of_plasmon_and_onset": "along a", "lowest_plasmon_eV": 6.28, "interband_onset_eV": null, "reflectance_percent": {"450 nm": 43, "550 nm": 42, "633 nm": 39, "650 nm": 38}, "permittivity_at_633_nm": {"ε1": 3.5, "ε2": 12}, "dip_in_reflectance": {"wavelength_nm": 660, "reflectance_percent": 37}, "interband_ε2": {"0.5 eV": 34, "0.75 eV": 13, "1 eV": 10, "1.25 eV": 13, "1.5 eV": 17, "2 eV": 12, "3 eV": 10, "5 eV": 3.5}, "colour_CIELAB": {"L*": 71, "a*": -2, "b*": -1, "C*": 2}, "sunlight_absorbed_by_an_opaque_piece_percent": 52, "daylight_through_a_10_nm_film_percent": 35, "width_of_hyperbolic_range_eV": 0.0, "absorption_of_a_small_sphere_in_water_um2_per_um3": {"400 to 700 nm": 17, "700 to 1350 nm": 9.8}, "mean_interband_ε2_from_800_to_2500_nm": 15}, "ground_state": {"method": "r²SCAN", "program": "dft", "energy_above_hull_meV_per_atom": 2, "magnetic_order": "none"}, "notes_on_the_results": {"notes": ["The free electrons' plasma energy is 3.61 eV (4.3 along a, 2.1 along b and 4.1 along c). The plasmon is given for light polarised along a, where the crystal conducts best. That polarisation's ε₁ first rises through zero at 1.15 eV, but with an ε₂ of 7.9 that is too damped to count as a plasmon. The lowest zero that is sharp, or has little loss, is the plasmon at 6.28 eV. By axis, the lowest plasmons are: 6.28 eV (a zero at 1.15 eV is too damped) along a, 7.32 eV (a zero at 0.96 eV is too damped) along b and 7.43 eV (a zero at 1.14 eV is too damped) along c.", "Up to 8 eV, the mean ε₂ of the transitions between bands has local peaks of 19 at 1.4 eV and 13 at 2.1 eV. For light polarised along a, the ε₂ of the transitions between bands is already over 1 at 0.3 eV, the lowest energy that is looked at, so no onset is given. A clear window, in which it stays under 1 just above the plasmon, is looked for only where the plasmon lies under 5 eV.", "At 633 nm, by axis, ε is 6.1 + 13i along a, 3.9 + 5.4i along b and 0.63 + 17i along c. Depending on the polarisation, it reflects 41% along a, 25% along b and 50% along c, a contrast of 25 points.", "Between 0.5 and 5 eV, a small sphere of it in water absorbs with its most prominent peak at 1.08 eV, where its cross-section for each volume is 10 μm² per μm³ and ε is −3.4 + 7.3i for the polarisation that absorbs most. By 5 eV that cross-section has risen further, to 123. The sphere's plasmon needs ε₁ near −3.5 and a small ε₂.", "From 2.01 eV to 4.22 eV, ε₁ is negative for one polarisation and positive for another, and that is the widest of several such stretches. But to count as hyperbolic it has to be larger in size than ε₂ in both, and no such range is 0.05 eV wide. Within that stretch it comes nearest at 3.25 eV, where ε is −4.6 + 8.4i along a, 6.6 + 7.6i along b and −9.4 + 11i along c."]}, "run_times": {"this_property": ["r²SCAN single point with independent-particle optics (8 atoms, 240 k-points, 76 empty bands, k·p interpolation between the k-points): 31 min on 4 vCPUs (AMD EPYC)."]}}